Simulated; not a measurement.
{"formula": "K7Au3O2", "space_group": "I4/mmm", "property": "orbital make-up of the electronic states", "method": {"name": "r²SCAN, with Löwdin's projections of the states", "program": "our DFT code", "known_error": "In our tests on 61 crystals, our DFT code and VASP agreed within 0.05 eV on a centre and 1 point on a share nine times in ten, but another choice of orbitals often changes a share by 10 to 60% of itself, and typically moves a centre by 0.1 eV, or by 0.3 for an early metal's d and 0.7 for a metal's p."}, "notes": ["Our DFT code projects the states on free atoms' orbitals, made orthogonal by Löwdin's method, and our own script averages over energy, so counts and shares are approximate.", "A shell's centre is the mean energy of the middle 80% of its filled states, over all its element's atoms, and its marks are the means around their 10% and 90% points. Its count includes its share of the bonds, so a formally empty shell has one too.", "What a shell has below the lowest energy that is counted, as in the 2s bands of N, O and F, is left out, so its count can be short.", "Energies are from the valence-band top, and states are counted down to −12 eV, or −17 for K 3p. A shell may have gaps between its marks, so its centre is a mean and needn't be a level. Weight in a distant band can pull a mark far out, and the centre too.", "The shares of the highest filled and the lowest empty state are means over any states that are degenerate with them. Those within 0.3 eV can differ, since a flatter band nearby can outweigh that state.", "These states are calculated without spin–orbit coupling, which would split Au 5d.", "The remaining notes are on the crystal's structure and ground state.", "In an intermetallic compound, boride, carbide or silicide of a transition metal, the gap in r²SCAN can be too wide as well as too narrow."], "caution": "Some of these results are doubtful; see the notes after them.", "values": {"filled_shells": {"K 3p": {"electrons_per_atom": 6.0, "centre_eV": -13.92, "lower_mark_eV": -14.4, "upper_mark_eV": -13.3}, "Au 5d": {"electrons_per_atom": 9.9, "centre_eV": -3.22, "lower_mark_eV": -3.4, "upper_mark_eV": -3.1}, "O 2p": {"electrons_per_atom": 5.4, "centre_eV": -0.44, "lower_mark_eV": -0.8, "upper_mark_eV": -0.1}}, "shares_within_0.3_eV_of_the_valence_band_top_percent": {"O 2p": 92, "the rest": 8}, "shares_within_0.3_eV_of_the_conduction_band_bottom_percent": {"O 2p": 3, "the rest": 97}, "shares_of_the_highest_filled_state_percent": {"O 2p": 94, "the rest": 6}, "shares_of_the_lowest_empty_state_percent": {"O 2p": 1, "the rest": 99}}, "structure": {"cell": {"a": 5.206, "c": 26.948}, "sites": [["K", "2a", 0, 0, 0], ["K", "4e", 0, 0, 0.1922], ["K", "8g", 0, 0.5, 0.0957], ["Au", "2b", 0, 0, 0.5], ["Au", "4e", 0, 0, 0.317], ["O", "4e", 0, 0, 0.0978]], "relaxed_in": "r²SCAN", "starting_structure": "a calculated one from the Alexandria database"}, "ground_state": {"method": "r²SCAN", "program": "our DFT code", "energy_above_hull_meV_per_atom": 20, "magnetic_order": "none"}, "notes_on_the_results": {"notes": ["The highest energy at which K 3p holds most of the states is −12.81 eV, and the next band begins 9.30 eV above that.", "The rest of the states lies in shells that aren't named, such as most elements' outer s, or in no orbital, as between the atoms. At the conduction-band bottom it is so large that the named shells are a poor description. Most metals' empty p shells aren't projected on, so their neighbours' counts and shares take in part of that weight."]}, "run_times": {"this_property": ["Our DFT code, r²SCAN single point with density of states (12 atoms, 6×6×6 k-mesh, 11×11×11 k-mesh for the density of states): 60 s on 16 vCPUs (Intel Xeon)."]}}